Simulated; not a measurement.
{"formula": "Fe3Te3O9(TeO3)", "space_group": "P2_1/c", "property": "Bader charges", "method": {"name": "r²SCAN+U (U = 2.5 eV on Fe), with Bader's analysis of the density", "program": "our DFT code", "known_error": "In our tests on over 100 crystals, our DFT code's and VASP's mean charges of an element differed by 0.01 e in the median, and by about 0.3 e at most, in perchlorates, where our DFT code's match a calculation with all the electrons."}, "notes": ["Sites are numbered by element in the order of the structure's list, and are given only where an element's atoms differ by 0.05 e or more.", "A Bader charge is not an oxidation state: in a salt it's usually smaller, and in an alloy it also counts how the atoms share the space.", "Our own script averages the atoms' charges, and gives any maximum of the density on a bond between two like atoms of a non-metal or metalloid to those atoms.", "The values leave out spin–orbit coupling.", "The remaining notes are on the crystal's structure and ground state.", "In our tests on oxides, the gap in r²SCAN with a U missed measured ones by 0.5 eV on average, and was about as often too wide as too narrow.", "r²SCAN+U can choose the wrong magnetic order, or give one to a crystal that really has none."], "values": {"mean_charges_e": {"Fe": 1.81, "Te": 2.4, "O": -1.25}, "charges_of_unlike_sites_e": {"Fe1": 1.51, "Fe2": 1.97, "Fe3": 1.96, "Te1": 2.43, "Te2": 2.37, "Te3": 2.36, "Te4": 2.45, "O1": -1.27, "O2": -1.28, "O3": -1.26, "O4": -1.21, "O5": -1.25, "O6": -1.25, "O7": -1.25, "O8": -1.25, "O9": -1.26, "O10": -1.25, "O11": -1.26, "O12": -1.25}, "mean_basin_volumes_Å3": {"Fe": 8.7, "Te": 16.7, "O": 13.6}}, "structure": {"cell": {"a": 9.196, "b": 7.415, "c": 15.847, "beta": 108.14}, "sites": [["Fe", "4e", 0.0771, 0.1235, 0.096], ["Fe", "4e", 0.173, 0.6328, 0.8024], ["Fe", "4e", 0.1831, 0.1307, 0.8056], ["Te", "4e", 0.0504, 0.622, 0.1354], ["Te", "4e", 0.3191, 0.6275, 0.5096], ["Te", "4e", 0.3347, 0.1418, 0.5322], ["Te", "4e", 0.4826, 0.1096, 0.2539], ["O", "4e", 0.0268, 0.6083, 0.6691], ["O", "4e", 0.0395, 0.1576, 0.6727], ["O", "4e", 0.1167, 0.6113, 0.5098], ["O", "4e", 0.1234, 0.1263, 0.5035], ["O", "4e", 0.1399, 0.1169, 0.3356], ["O", "4e", 0.1743, 0.6178, 0.264], ["O", "4e", 0.3019, 0.6835, 0.9268], ["O", "4e", 0.307, 0.071, 0.9327], ["O", "4e", 0.3211, 0.1692, 0.1134], ["O", "4e", 0.345, 0.5746, 0.7553], ["O", "4e", 0.3792, 0.5525, 0.1179], ["O", "4e", 0.3808, 0.2016, 0.79]], "relaxed_in": "r²SCAN+U (U = 2.5 eV on Fe)", "starting_structure": "a calculated one from the Materials Project"}, "ground_state": {"method": "r²SCAN+U", "program": "our DFT code", "energy_above_hull_meV_per_atom": 9, "magnetic_order": "antiferromagnetic"}, "run_times": {"this_property": ["Our DFT code, r²SCAN+U single point with Bader charges (76 atoms, 48 k-points, spin-polarised): 21 min on 16 vCPUs (AMD EPYC)."]}}